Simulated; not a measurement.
{"formula": "Sc2GeP", "space_group": "Cmcm", "property": "electric field gradients and quadrupole couplings", "method": {"name": "r²SCAN", "program": "dft", "known_error": "In our tests on 74 crystals, 83 quadrupole couplings of various elements lay typically 10% from the measured ones, and within 25% four times in five, though small ones can be far off."}, "notes": ["The gradients are for atoms at rest. Vzz is the tensor's principal value of largest size. A coupling is the size of eQVzz/h, for the isotope's tabulated quadrupole moment Q (Stone, IAEA, INDC(NDS)-0833, 2021). A site's number counts its element's sites in the structure's order."], "caution": "Some of these results are doubtful; see the notes after them.", "structure": {"cell": {"a": 3.905, "b": 20.785, "c": 3.756}, "sites": [["Sc", "4c", 0, 0.0658, 0.25], ["Sc", "4c", 0, 0.3125, 0.25], ["Ge", "4c", 0, 0.4556, 0.25], ["P", "4c", 0, 0.1877, 0.25]], "relaxed_in": "r²SCAN", "starting_structure": "a calculated one from the Alexandria database"}, "values": {"sites": {"Sc1": {"Vzz_1e21_V_per_m2": -1.25, "asymmetry": 0.16, "Vzz_axis": "along b (towards a neighbouring P)", "isotope": "45Sc", "quadrupole_coupling_size_MHz": 6.64, "highest_NQR_line_MHz": 1.42}, "Sc2": {"Vzz_1e21_V_per_m2": 0.34, "asymmetry": 0.1, "Vzz_axis": "along b (towards a neighbouring P)", "isotope": "45Sc", "quadrupole_coupling_size_MHz": 1.8, "highest_NQR_line_MHz": 0.385}, "Ge": {"Vzz_1e21_V_per_m2": -11.2, "asymmetry": 0.37, "isotope": "73Ge", "quadrupole_coupling_size_MHz": 53.0, "highest_NQR_line_MHz": 8.73}, "P": {"Vzz_1e21_V_per_m2": -2.19, "asymmetry": 0.09}}}, "ground_state": {"method": "r²SCAN", "program": "dft", "energy_above_hull_meV_per_atom": 5, "magnetic_order": "none"}, "notes_on_the_results": {"notes": ["At Ge and P, a coarser mesh of k-points may change the gradient by up to a quarter, or by 0.04 × 10²¹ V/m² where it is small."]}, "run_times": {"this_property": ["r²SCAN single point with electric field gradients, 2 runs (8 atoms): 12 s (1,152 k-points) and 19 s (2,700 k-points) on 16 vCPUs (AMD EPYC)."]}}